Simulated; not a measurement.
{"formula": "EuB4O7", "space_group": "Pmn2_1", "property": "surface energy and band edges", "of": {"face": "(1 1 0)", "termination": "EuO, with BO at 0.54 Å beneath it as cut"}, "method": {"name": "r²SCAN on a slab, with HSE06 for the band edges that are marked so", "program": "dft"}, "notes": ["The cut breaks 24.4 Eu–O (2.54 to 3.06 Å) and 8.1 B–O (1.45 to 1.53 Å) bonds per nm², for the two new faces together.", "The slab is bare and stoichiometric. A learned potential (PET-OMat) chose its cut and starting positions, from which r²SCAN relaxed it, with its middle held.", "The remaining notes are on the crystal's structure and ground state.", "r²SCAN can make the volume of a compound of divalent Eu 5% too small.", "r²SCAN puts europium's filled 4f states too high, so the real gap may be much wider than r²SCAN's.", "r²SCAN can choose the wrong magnetic order, or give one to a crystal that really has none."], "caution": "Some of these results are doubtful; see the notes after them.", "structure": {"cell": {"a": 10.723, "b": 4.43, "c": 4.237}, "sites": [["Eu", "2a", 0, 0.2101, 0], ["B", "4b", 0.1216, 0.6739, 0.4721], ["B", "4b", 0.2489, 0.822, 0.9969], ["O", "2a", 0, 0.7723, 0.5786], ["O", "4b", 0.1355, 0.7264, 0.1361], ["O", "4b", 0.1415, 0.3572, 0.544], ["O", "4b", 0.2222, 0.8681, 0.64]], "relaxed_in": "r²SCAN", "starting_structure": "a measured one from the Crystallography Open Database", "slab": {"atoms": 120, "thickness_A": 20.5, "surface_cell": {"a": 4.24, "b": 11.6, "gamma": 90.0}}}, "values": {"surface_energy_J_per_m2": null, "ionisation_energy_eV": null, "electron_affinity_eV": null}, "ground_state": {"method": "r²SCAN", "program": "dft", "energy_above_hull_meV_per_atom": 0, "magnetic_order": "ferromagnetic", "kind_of_order_is_decided_in_this_method": false}, "notes_on_the_results": {"notes": ["Those differ slightly, which adds to the error of any difference between the runs, and can by itself fail a check.", "The slab, or the cell that it's set against, may not have kept the crystal's state of spins and orbitals, since the slab has under a quarter of that cell's gap. So its figures are unreliable, and none is given as a value.", "The remaining notes are on the crystal's structure and ground state.", "Going by its formulas, the lowest mixture of competing phases holds more trivalent Eu than the crystal does. r²SCAN binds that ion too weakly, and so puts the crystal too low against that mixture.", "The magnetic order is undecided, since the lowest states are too close to rank with confidence.", "The gap depends on the order: in r²SCAN and on the same k-points, another state, with opposed spins and no net moment, has a gap that is 0.21 eV wider."], "on_the_method": {"known_error": "None applies, since it gives no value."}}, "run_times": {"this_property": ["The learned potential PET-OMat, first guess at the structure, which DFT may not use (24 atoms): 9 s on 4 vCPUs (Intel Xeon).", "The learned potential PET-OMat, screening and relaxations of candidate slabs, 4 runs: from 1.9 min (at most 96 atoms, 1 face) to 11 min (at most 96 atoms, 12 faces) on 16 vCPUs (AMD EPYC), summing to 19 min.", "r²SCAN relaxation in a fixed cell, 7 runs (spin-polarised, cell with vacuum): from 47 s (48 atoms, 8 k-points, 6 steps) to 7.6 min (96 atoms, 45 k-points, 7 steps) on 16 vCPUs (AMD EPYC), summing to 19 min.", "r²SCAN single point, 13 runs (spin-polarised): from 17 s (24 atoms, 168 k-points) to 9.8 min (96 atoms, 91 k-points, cell with vacuum) on 16 vCPUs (AMD EPYC), summing to 26 min.", "r²SCAN single point (24 atoms, 75 k-points, spin-polarised): 30 s on 4 vCPUs (AMD EPYC).", "r²SCAN single point with band energies, 3 runs (spin-polarised, cell with vacuum): from 5.5 min (120 atoms, 21 k-points, bands at 21 k-points) to 13 min (96 atoms, 91 k-points, bands at 35 k-points) on 16 vCPUs, summing to 30 min.", "r²SCAN single point with band energies (24 atoms, 36 k-points, bands at 1 k-point, spin-polarised): 27 s on 4 vCPUs (AMD EPYC).", "HSE06 single point, 5 runs (spin-polarised): from 36 s (24 atoms, 36 k-points) to 6.1 min (72 atoms, 8 k-points, cell with vacuum) on 16 vCPUs (AMD EPYC), summing to 17 min.", "r²SCAN single point, 5 runs (spin-polarised, cell with vacuum): from 39 s (24 atoms, 25 k-points) to 24 min (48 atoms, 169 k-points) on 16 vCPUs (AMD EPYC), summing to 59 min.", "r²SCAN relaxation in a fixed cell, 3 runs (spin-polarised, cell with vacuum): from 4.0 min (24 atoms, 81 k-points, 3 steps) to 20 min (48 atoms, 81 k-points, 6 steps) on 16 vCPUs (AMD EPYC), summing to 28 min.", "r²SCAN single point with band energies (48 atoms, 169 k-points, bands at 56 k-points, spin-polarised, cell with vacuum): 25 min on 16 vCPUs (AMD EPYC).", "Together these used 59 vCPU-hours.", "These runs were for 4 cuts of its faces together."]}}